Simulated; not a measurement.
{"material": "TiH", "space_group": "P4_2/mmc (131)", "method": "Plane-wave PAW DFT in our DFT code, on a perfect, fully ordered crystal, which may really be disordered, or stable only at another pressure or temperature. The main method, r²SCAN, relaxed it at 0 K within its space group, and searched its primitive cell for a lower electronic or magnetic state. Its Fermi surface is in r²SCAN, PBEsol, LAK (the meta-GGA of Lebeda, Aschebrock and Kümmel) and HSE06, all from that structure and any moments, with no further search. Spin–orbit coupling is left out unless it's named. The interpolated bands were cut into sheets at a row of energies, for a thermal mean at 295 K, and Chambers's formula was summed over the electrons' semiclassical orbits on them, without magnetic breakdown. Except in any section on phonons, the scattering isn't calculated. Every state is assumed to have either the same mean free path λ or the same relaxation time, whose size then cancels from the weak-field Hall coefficient.", "definitions": "The Hall tensor R is that of E = (R B) × J, and is negative for electrons. Its mean is a third of its trace. The Hall density is 1/|eR|, from that mean, and counts the carriers only for a single round pocket. ρλ is the resistivity times an equal path, and its mean is that of the mean conductivity. The Hall mobility is the size of the mean R over the mean resistivity, so in an anisotropic metal it mixes directions. It's left out where the anisotropy is extreme, or puts it above the mobility for every choice of axes. The ballistic conductance is per area of the named plane. x lies along a, y in the plane of a and b, and z at right angles to both.", "tests": "Our tests, as shares of a Hall tensor's largest component (or of 0.5e-10 m³/C, if that is more), for assumed scattering: in the main method, finer meshes and sheets moved about 4,000 metals' tensors at 0 K by a median 0.3%, about one in 100 by over 10%, and the worst by 56%. Our own sum over the triangles stands in for the orbits where the usual sheets failed, where ρλ differs over tenfold between directions, or where the tensors at 0 and 295 K lie very far apart. In PBEsol, VASP with BoltzTraP2 repeated 131 cells of up to 8 atoms within a median 2.5% for equal paths and 5% for equal times, though a tenth were over about 20% off, and the worst 73%. The finer settings moved the mean transverse magnetoresistance at 100 T nm by a median 0.3% of itself and up to 20%, where it's over 0.001%. HSE06's k-mesh is twice as coarse as the others', and neither it nor the phonons' meshes were tested.", "lab_check": "Our Hall coefficients missed their lab check, which was fixed beforehand for equal paths. In 15 nonmagnetic compounds at room temperature, two of them silicides and none an aluminide, the main method's differed from the measured ones by a median 59%, with one sign wrong, and 5 of 14 elements' signs were wrong too. For equal times the compounds' differed by 57%, with no sign wrong. With the phonons' own scattering they differed by 39%, with no sign wrong, in the 14 that gave a value. Most of the measurements are of films or were read off figures, and three doubtful ones were left out. Other studies of three of our worst misses, which we looked for only afterwards, differ from those used by up to tenfold and lie nearer to ours, so these figures may overstate our errors up to twofold.", "doubts": ["Some of these results are doubtful; see the notes after them."], "with_the_phonons'_scattering": {"method": "The linearised Boltzmann equation was solved at 295 K, at each functional's own 0 K lattice and without spin–orbit coupling, with harmonic phonons and their couplings from density-functional perturbation theory. It leaves out thermal expansion, anharmonicity, defects and all other scattering. The mean free path is ρλ over the resistivity, averaged over three axes.", "doubts": ["Some of these results are doubtful; see the notes after them."], "by_method": {"r²SCAN": {"Hall_coefficient_1e-10_m3_C": {"field along a": 1.18, "field along c": 1.84, "mean": 1.4}, "resistivity_uohm_cm": {"along a": 53.1, "along c": 16.8, "mean": 30.8}, "mean_free_path_nm": 4.78, "Hall_mobility_cm2_V_s": 4.5, "cell_lengths_A": [2.947, 2.947, 4.558]}, "RPBE": {"Hall_coefficient_1e-10_m3_C": {"field along a": 0.35, "field along c": 0.035, "mean": 0.245}, "resistivity_uohm_cm": {"along a": 60.9, "along c": 20.4, "mean": 36.7}, "mean_free_path_nm": 3.91, "Hall_mobility_cm2_V_s": 0.67, "cell_lengths_A": [2.977, 2.977, 4.619]}}, "no_result": {"PBEsol": "Its harmonic phonons have imaginary modes, of up to 0.48i meV, beside which the scattering has no converged value."}, "the_resistivity's_lab_check": "This method missed its lab check. At room temperature the main method differed from the measured phonon-limited resistivities of 10 compounds by a factor of 1.6 on average (7 too low). Studies of one compound can differ by 70%. It differed from 16 less certain values, most of which include defects' resistance, by a factor of 1.9 on average (15 too low).", "notes_on_the_results": {"doubts": ["In RPBE the program puts the Hall tensor's numerical error at over 5%.", "In r²SCAN the resistivity hadn't converged with the scattering's mesh."]}}, "Hall_coefficient_at_295_K_for_assumed_scattering_1e-10_m3_C": {"r²SCAN": {"equal_mean_free_paths": {"field along a": 0.064, "field along c": 0.377, "mean": 0.168}, "equal_relaxation_times": {"field along a": -0.152, "field along c": 1.64, "mean": 0.444}}, "PBEsol": {"equal_mean_free_paths": {"field along a": -0.484, "field along c": -2.08, "mean": -1.02}, "equal_relaxation_times": {"field along a": -1.29, "field along c": -0.458, "mean": -1.01}}, "LAK": {"equal_mean_free_paths": {"field along a": 0.4, "field along c": 1.94, "mean": 0.914}, "equal_relaxation_times": {"field along a": 0.362, "field along c": 2.73, "mean": 1.15}}, "HSE06": {"equal_mean_free_paths": {"field along a": 1.3, "field along c": 5.77, "mean": 2.79}, "equal_relaxation_times": {"field along a": 0.957, "field along c": 4.58, "mean": 2.16}}}, "its_mean_for_equal_paths": {"sign": "The methods disagree on its sign.", "range_across_methods_1e-10_m3_C": 3.81, "as_percent_of_their_mean_size": 310.0}, "from_that_mean": {"r²SCAN": {"sign": "as of holes", "Hall_density_1e22_per_cm3": 37.1, "Hall_density_per_atom": 3.67, "Hall_mobility_for_each_nm_of_path_cm2_V_s": 0.111}, "LAK": {"sign": "as of holes", "Hall_density_1e22_per_cm3": 6.83, "Hall_density_per_atom": 0.676, "Hall_mobility_for_each_nm_of_path_cm2_V_s": 0.593}, "HSE06": {"sign": "as of holes", "Hall_density_1e22_per_cm3": 2.24, "Hall_density_per_atom": 0.221, "Hall_mobility_for_each_nm_of_path_cm2_V_s": 1.48}}, "by_band_in_r²SCAN_for_equal_paths": {"about": "The bands near the Fermi level, upwards in energy, but for those with next to no part. Two that a screw axis sticks together on a face of the zone count as one.", "bands": [{"percent_of_the_conductivity": 45.3, "part_of_the_mean_Hall_coefficient_1e-10_m3_C": 4.62}, {"percent_of_the_conductivity": 54.7, "part_of_the_mean_Hall_coefficient_1e-10_m3_C": -4.45}]}, "magnetoresistance": {"about": "The rise of the resistivity in a field, in % and to no finer than 0.001, for equal paths. It depends only on the field times the path. A mean is over fields and currents along x, y and z. These values have no lab check.", "transverse_mean": {"r²SCAN": {"100 T nm": 1.3, "1000 T nm": 44.0}, "PBEsol": {"100 T nm": 1.3, "1000 T nm": 42.0}, "LAK": {"100 T nm": 1.2, "1000 T nm": 40.0}, "HSE06": {"100 T nm": 1.3, "1000 T nm": 38.0}}, "longitudinal_mean": {"r²SCAN": {"100 T nm": 0.19, "1000 T nm": 6.1}, "PBEsol": {"100 T nm": 0.24, "1000 T nm": 7.8}, "LAK": {"100 T nm": 0.17, "1000 T nm": 5.4}, "HSE06": {"100 T nm": 0.25, "1000 T nm": 6.1}}, "in_r²SCAN_at_100_T_nm": {"field along x": {"current along x": 0.26, "current along y": 1.6, "current along z": 1.8}, "field along y": {"current along x": 1.6, "current along y": 0.26, "current along z": 1.8}, "field along z": {"current along x": 0.37, "current along y": 0.37, "current along z": 0.039}}}, "Fermi_surface": {"r²SCAN": {"rho_lambda_1e-16_ohm_m2": {"along a": 24.5, "along c": 8.58, "mean": 15.1}, "mean_speed_1e5_m_s": 3.38, "ballistic_conductance_1e15_S_m2": {"(001)": 0.692, "(100)": 0.349, "(110)": 0.352, "(101)": 0.501, "(111)": 0.451}}, "PBEsol": {"rho_lambda_1e-16_ohm_m2": {"along a": 21.6, "along c": 7.98, "mean": 13.8}, "mean_speed_1e5_m_s": 2.95, "ballistic_conductance_1e15_S_m2": {"(001)": 0.747, "(100)": 0.393, "(110)": 0.39, "(101)": 0.552, "(111)": 0.498}}, "LAK": {"rho_lambda_1e-16_ohm_m2": {"along a": 25.8, "along c": 8.52, "mean": 15.4}, "mean_speed_1e5_m_s": 3.63, "ballistic_conductance_1e15_S_m2": {"(001)": 0.693, "(100)": 0.335, "(110)": 0.34, "(101)": 0.493, "(111)": 0.441}}, "HSE06": {"rho_lambda_1e-16_ohm_m2": {"along a": 32.1, "along c": 10.4, "mean": 18.9}, "mean_speed_1e5_m_s": 4.93, "ballistic_conductance_1e15_S_m2": {"(001)": 0.569, "(100)": 0.269, "(110)": 0.273, "(101)": 0.402, "(111)": 0.358}}}, "at_0_K": {"Hall_coefficient_1e-10_m3_C": {"r²SCAN": {"equal_mean_free_paths": {"field along a": 0.034, "field along c": 0.826, "mean": 0.298}, "equal_relaxation_times": {"field along a": -0.163, "field along c": 1.81, "mean": 0.494}}}, "largest_change_of_a_component_with_finer_meshes_and_sheets_in_r²SCAN": {"equal_mean_free_paths": {"1e-10_m3_C": 0.003, "percent_of_the_largest_component": 0.4}, "equal_relaxation_times": {"1e-10_m3_C": 0.006, "percent_of_the_largest_component": 0.3}}}, "copper_calculated_likewise": {"Hall_coefficient_at_295_K_1e-10_m3_C": {"with_the_phonons'_scattering": {"r²SCAN": -0.399, "PBEsol": -0.389, "RPBE": -0.477}, "equal_mean_free_paths": {"r²SCAN": -0.357, "PBEsol": -0.358, "LAK": -0.35, "HSE06": -0.375}, "equal_relaxation_times": {"r²SCAN": -0.452, "PBEsol": -0.453, "LAK": -0.444, "HSE06": -0.472}}, "transverse_magnetoresistance_at_100_T_nm_percent": {"r²SCAN": 0.027, "PBEsol": 0.027, "LAK": 0.027, "HSE06": 0.028}}, "structure_in_r²SCAN": {"conventional_cell": {"lengths_A": [2.9472, 2.9472, 4.5579], "angles_deg": [90.0, 90.0, 90.0]}, "primitive_vectors_A": [[2.9472, 0.0, 0.0], [0.0, 2.9472, 0.0], [0.0, 0.0, 4.5579]], "fractional_sites": [["Ti", 0.0, 0.5, 0.0], ["Ti", 0.5, 0.0, 0.5], ["H", 0.0, 0.0, 0.25], ["H", 0.0, 0.0, 0.75]]}, "notes_on_the_results": {"doubts": ["In HSE06 the program warned of a possible lower state, with a gap or unpaired spins, though true metals can get that warning too. None was searched for.", "Its lattice has imaginary harmonic phonons at 295 K in PBEsol, of up to 0.48i meV. Whether the real crystal keeps this structure wasn't calculated.", "For a field along at least one axis, the Hall coefficient's sign depends on the scattering.", "In r²SCAN its bands' parts of the mean Hall coefficient for equal paths nearly cancel, so unequal scattering could change even its sign.", "In r²SCAN its ρλ differs 2.9-fold between directions, so a polycrystal's Hall coefficient can lie far from this mean."]}, "run_times": ["r²SCAN relaxation of the crystal, with a search for lower electronic states, in our DFT code (4 atoms): 62 s on 32 vCPUs (Intel Xeon).", "r²SCAN Fermi sheets at 295 K, with their orbits in a magnetic field, in our DFT code (4 atoms): 121 s on 16 vCPUs (AMD EPYC).", "r²SCAN Fermi sheets at 0 K, with their orbits in a magnetic field, in our DFT code, 2 runs (4 atoms): 16 to 26 s each on 16 vCPUs (AMD EPYC).", "PBEsol Fermi sheets at 295 K, with their orbits in a magnetic field, in our DFT code (4 atoms): 65 s on 16 vCPUs (AMD EPYC).", "LAK Fermi sheets at 295 K, with their orbits in a magnetic field, in our DFT code (4 atoms): 99 s on 16 vCPUs (AMD EPYC).", "HSE06 Fermi sheets at 295 K, with their orbits in a magnetic field, in our DFT code (4 atoms): 79 s on 16 vCPUs (AMD EPYC).", "r²SCAN phonons and their Hall coefficient, in our DFT code (4 atoms): 1,689 s on 32 vCPUs (Intel Xeon).", "PBEsol relaxation of the crystal, with a search for lower electronic states, in our DFT code (4 atoms): 17 s on 32 vCPUs (AMD EPYC).", "PBEsol phonons and their Hall coefficient, in our DFT code (4 atoms): 1,612 s on 32 vCPUs (Intel Xeon).", "RPBE relaxation of the crystal, with a search for lower electronic states, in our DFT code (4 atoms): 23 s on 32 vCPUs (Intel Xeon).", "RPBE phonons and their Hall coefficient, in our DFT code (4 atoms): 928 s on 32 vCPUs (Intel Xeon)."]}